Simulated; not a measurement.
{"formula": "GaAl4Sb5", "space_group": "Imm2", "property": "point defect", "of": {"defect": "C on Sb's site", "site": ["Sb", "4d", 0, 0.2999, 0.7506]}, "method": {"name": "r²SCAN+rVV10 supercell at one k-point, searched from several starting structures in PBEsol, corrected for its size, and set against HSE06's band edges", "program": "VASP 6.6.1, with our DFT code for the band edges and the permittivity, and pydefect 0.10.1 for the correction", "known_error": "Twenty-four acceptors' levels were 0.26 eV from measured ones on average, and mostly too deep; formation energies were 0.5 eV off for Schottky and Frenkel pairs, nearly all in halides, and a like calculation of neutral oxygen vacancies was 0.8 eV off."}, "notes": ["Only the nearest neighbours are listed, so longer bonds may be left out.", "The remaining notes are on the crystal's structure and ground state.", "The gap in r²SCAN+rVV10 is typically 20 to 30% too narrow, by our tests.", "With spin–orbit coupling a gap in r²SCAN+rVV10 is usually too narrow, so it needn't be nearer the real one than the gap without."], "caution": "Some of these results are doubtful; see the notes after them.", "values": {"host_band_gap_eV": 1.6, "stable_charges": [0, -1], "transition_levels": [{"charges": "0/-1", "above_valence_band_eV": 0.03, "below_conduction_band_eV": 1.57, "kind": "shallow acceptor"}], "formation_energy_with_fermi_level_at_valence_band_top_eV": {"0": 2.05, "-1": 2.08}, "formation_energy_with_fermi_level_in_mid_gap_eV": 1.28, "growth_for_these_energies": {"favours_the_defect": "most", "chemical_potentials_from_elements_at_0_K_eV": {"C": 0.0, "Sb": -0.08}, "in_equilibrium_with": ["elemental C", "solid GaSb from the Materials Project", "solid Al₄C₃ from the Materials Project"]}}, "structure": {"cell": {"a": 4.35, "b": 21.729, "c": 6.142}, "sites": [["Ga", "2a", 0, 0, 0], ["Al", "4d", 0, 0.1996, 0.0005], ["Al", "4d", 0, 0.4004, 0.0001], ["Sb", "2b", 0, 0.5, 0.7476], ["Sb", "4d", 0, 0.0994, 0.7503], ["Sb", "4d", 0, 0.2999, 0.7506]], "relaxed_in": "r²SCAN+rVV10", "starting_structure": "a calculated one from the Materials Project"}, "ground_state": {"method": "r²SCAN+rVV10", "program": "our DFT code", "energy_above_hull_meV_per_atom": 1, "magnetic_order": "none"}, "notes_on_the_results": {"notes": ["Charges from +1 to −1 were calculated, in a supercell of 50 atoms whose images lie 10.7 Å apart. There, at one mean-value k-point, away from Γ, VASP relaxed ten defect structures with PBEsol, and then, with r²SCAN+rVV10, the best at each charge that the defect held. A relaxation stops, often at its first step in the second functional, once it is predicted to gain under 4 meV more in the first or 8 meV in the second, and that gain is counted. One that runs out of steps may have up to 50 meV left. The size correction (after Kumagai and Oba) uses a static permittivity of 12.2 to 12.3 by axis. Of three sites it is on the one that is lowest at a charge of −1, by 0.27 and 0.59 eV in PBEsol. Its other charges were started only there, and on another site its levels may differ.", "Aligned by the mean electrostatic potential, HSE06's valence-band top lies 0.19 eV below r²SCAN+rVV10's, and its conduction-band bottom 0.15 eV above r²SCAN+rVV10's, whose gap is 1.26 eV with the supercell's settings. These values leave out spin–orbit coupling, which narrows the ground state's gap by 0.22 eV. Unless it is said below, a deep level stays put while those edges move, so its depth changes by that edge's shift.", "The level (0/−1) is shallow: no deeper state of its hole was found by a search that began in PBEsol, and a hydrogen-like model with a calculated band mass of 0.33 free-electron masses binds it by roughly 0.031 eV.", "At a charge of −1, it has 4 Al at 2.03 Å, where Sb had 4 Al at 2.66 Å.", "These energies put the crystal 1 meV per atom above its competing phases of other formulas, which is within the functional's error, so it is taken as level with them, which narrows the chemical potentials' range or fixes them.", "With the Fermi level at the valence-band top, the formation energy is 4.48 eV at a charge of +1. By these runs that charge is never stable, and in a larger cell the defect may not keep it."]}, "run_times": {"this_property": ["Our DFT code, r²SCAN single point, 2 runs (10 atoms): 7 s (36 k-points) and 18 s (200 k-points) on 4 vCPUs (Intel Xeon).", "Our DFT code, r²SCAN single point with band energies, 4 runs (10 atoms): from 9 s (36 k-points, bands at 10 k-points) to 20 s (36 k-points, bands at 62 k-points) on 4 vCPUs, summing to 60 s.", "Our DFT code, HSE06 single point with band energies (10 atoms, 64 k-points, bands at 3 k-points): 2.0 min on 16 vCPUs (AMD EPYC).", "Our DFT code, r²SCAN DFPT Γ-point phonons, permittivity and Born charges with their ground state (10 atoms, 64 k-points, 432-point k-mesh for the density and further k-points of its own for the field's response): 2.0 min on 16 vCPUs (AMD EPYC).", "pydefect, finite-size charge corrections, 9 runs: 2 s each on 4 vCPUs (Intel Xeon), summing to 18 s.", "Its runs, timed or not, include those on the perfect crystal, and any on an element, but not those behind its hull of competing phases."]}}